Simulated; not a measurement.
{"formula": "ScPdZnAl", "space_group": "F-43m", "property": "optical response and colour of a metal", "method": {"name": "r²SCAN", "program": "dft", "known_error": "In our tests on 21 metals, its reflectance near 633 nm missed the measured one by 4 percentage points in the median, but by 19 to 28 in copper, TiN and AuAl₂, and in an earlier test by 38 in VN."}, "notes": ["The spectrum is that of independent particles, without local fields or spin–orbit coupling. The free electrons' damping isn't calculated, but taken as 0.1 eV. The transitions between bands are smeared by 0.1 eV, and their lifetimes, which would smooth peaks and dips, are left out.", "A reflectance is a flat surface's at normal incidence, and the colour is that of its mirror reflection in daylight. They and ε are means over polarisations. The film is free-standing and has that mean ε, and the sunlight is AM1.5G. The sphere is far smaller than the wavelength, and a value for a range is a mean over photon energy. The dip is the lowest clear local minimum from 390 to 750 nm, and its place is only rough.", "The lowest plasmon is taken as the first energy at which ε₁ rises through zero with an ε₂ under 2, or under 5 if that zero is sharp. The strongest peak of energy loss can lie far higher. Over 8 eV ε₁ often grazes zero, so the plasmon can be many eV wide, and another zero could have counted. Its energy hasn't been tested against measurement."], "structure": {"cell": {"a": 6.345}, "sites": [["Sc", "4a", 0, 0, 0], ["Pd", "4c", 0.25, 0.25, 0.25], ["Zn", "4d", 0.75, 0.75, 0.75], ["Al", "4b", 0.5, 0.5, 0.5]], "relaxed_in": "r²SCAN", "starting_structure": "a calculated one from the Alexandria database"}, "values": {"unscreened_plasma_energy_of_free_electrons_eV": 4.81, "lowest_plasmon_eV": 14.35, "interband_onset_eV": null, "reflectance_percent": {"450 nm": 33, "550 nm": 49, "633 nm": 63, "650 nm": 65}, "permittivity_at_633_nm": {"ε1": -8.3, "ε2": 13}, "dip_in_reflectance": {"wavelength_nm": 430, "reflectance_percent": 31}, "interband_ε2": {"0.5 eV": 19, "0.75 eV": 20, "1 eV": 16, "1.25 eV": 37, "1.5 eV": 34, "2 eV": 12, "3 eV": 8.6, "5 eV": 9.7}, "plasmonic_quality_−ε1/ε2_at_633_nm": 0.63, "colour_CIELAB": {"L*": 76, "a*": 4, "b*": 19, "C*": 19}, "sunlight_absorbed_by_an_opaque_piece_percent": 44, "daylight_through_a_10_nm_film_percent": 38, "absorption_of_a_small_sphere_in_water_um2_per_um3": {"400 to 700 nm": 21, "700 to 1350 nm": 4.2}, "mean_interband_ε2_from_800_to_2500_nm": 26}, "ground_state": {"method": "r²SCAN", "program": "dft", "energy_above_hull_meV_per_atom": 30, "magnetic_order": "none"}, "notes_on_the_results": {"notes": ["The mean ε₁ first rises through zero at 0.92 eV, but with an ε₂ of 19 that is too damped to count as a plasmon. The lowest zero that is sharp, or has little loss, is the plasmon at 14.35 eV.", "Up to 8 eV, the mean ε₂ of the transitions between bands has local peaks of 37 at 1.4 eV, 15 at 4.0 eV, 12 at 5.6 eV and 4.6 at 7.3 eV. It is already over 1 at 0.3 eV, the lowest energy that is looked at, so no onset is given. A clear window, in which it stays under 1 just above the plasmon, is looked for only where the plasmon lies under 5 eV.", "Between 0.5 and 5 eV, a small sphere of it in water absorbs with its most prominent peak at 2.57 eV, where its cross-section for each volume is 27 μm² per μm³ and ε is 0.14 + 8.5i. By 5 eV that cross-section has risen further, to 54. The sphere's plasmon needs ε₁ near −3.5 and a small ε₂."]}, "run_times": {"this_property": ["r²SCAN single point with independent-particle optics (4 atoms, 1,024 k-points, 53 bands, k·p interpolation between the k-points): 26 s on 4 vCPUs (AMD EPYC)."]}}